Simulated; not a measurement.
{"formula": "MgInRhO4", "space_group": "P4_122", "property": "band gap under pressure", "method": {"name": "r²SCAN, from cells of slightly less and more volume with the shape and atoms relaxed, at 0 K", "program": "dft", "known_error": "In our tests of r²SCAN on nine mostly stiff crystals without moments, the gap's dE/d ln V was on average 1.0 eV from the measured one and its dE/dP 7 meV per GPa, though a soft crystal's error per GPa can be many times that."}, "notes": ["The remaining notes are on the crystal's structure and ground state.", "The gap of an oxide of Zn, Cd, In or tetravalent Sn in r²SCAN is often half the real one."], "values": {"gap_slope_with_pressure_meV_per_GPa": 16.2, "gap_slope_with_log_volume_eV": -2.86, "least_direct_gap_slope_with_log_volume_eV": -2.53, "hydrostatic_bulk_modulus_GPa": 177}, "structure": {"cell": {"a": 6.128, "c": 8.687}, "sites": [["Mg", "4a", 0, 0.2445, 0], ["In", "4c", 0.2524, 0.2524, 0.375], ["Rh", "4b", 0.5, 0.2461, 0], ["O", "8d", 0.0214, 0.253, 0.7613], ["O", "8d", 0.2516, 0.4725, 0.9852]], "relaxed_in": "r²SCAN", "starting_structure": "a calculated one from the Open Quantum Materials Database"}, "ground_state": {"method": "r²SCAN", "program": "dft", "energy_above_hull_meV_per_atom": 9, "band_gap_eV": 1.3, "magnetic_order": "none"}, "notes_on_the_results": {"notes": ["With 2% less and more volume (steps of 0.02 in ln V), and the shape and atoms relaxed, the pressure changes by +3.70 and −3.39 GPa, which is a bulk modulus of 177 GPa. Each 1% of volume changes a by 0.36% and c by 0.29%.", "The r²SCAN gap changes by +58 meV when squeezed and by −57 meV when stretched, so dE/d ln V is −2.86 eV and dE/dP is 16.2 meV per GPa.", "The least direct gap changes by +51 meV when squeezed and by −50 meV when stretched, so its dE/d ln V is −2.53 eV and its dE/dP is 14.3 meV per GPa."]}, "run_times": {"this_property": ["r²SCAN relaxation in a fixed cell, 5 runs (28 atoms, 108 k-points): from 17 s (2 steps) to 32 s (5 steps) on 16 vCPUs (AMD EPYC), summing to 2.0 min.", "r²SCAN single point with band energies, 3 runs (28 atoms, 36 k-points, bands at 15 k-points): 22 to 25 s each on 4 vCPUs (AMD EPYC), summing to 70 s.", "Together these used 36 vCPU-minutes."]}}